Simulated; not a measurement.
{"formula": "Ni2Pt9Zn", "space_group": "P4/mmm", "property": "Bader charges", "method": {"name": "r²SCAN, with Bader's analysis of the density", "program": "our DFT code", "known_error": "In our tests on over 100 crystals, our DFT code's and VASP's mean charges of an element differed by 0.01 e in the median, and by about 0.3 e at most, in perchlorates, where our DFT code's match a calculation with all the electrons."}, "notes": ["Sites are numbered by element in the order of the structure's list, and are given only where an element's atoms differ by 0.05 e or more.", "A Bader charge is not an oxidation state: in a salt it's usually smaller, and in an alloy it also counts how the atoms share the space.", "Our own script averages the atoms' charges, and gives any maximum of the density on a bond between two like atoms of a non-metal or metalloid to those atoms.", "Electrons between the atoms, as in an electride, count as an atom's unless the density has a maximum there.", "The values leave out spin–orbit coupling.", "The remaining notes are on the crystal's structure and ground state.", "r²SCAN can give a metal moments that are too large, or that the real one lacks, and can choose the wrong order."], "structure": {"cell": {"a": 3.862, "c": 11.61}, "sites": [["Ni", "2g", 0, 0, 0.3359], ["Pt", "1c", 0.5, 0.5, 0], ["Pt", "2e", 0, 0.5, 0.5], ["Pt", "2h", 0.5, 0.5, 0.3342], ["Pt", "4i", 0, 0.5, 0.1695], ["Zn", "1a", 0, 0, 0]], "relaxed_in": "r²SCAN", "starting_structure": "a calculated one from the Alexandria database"}, "values": {"mean_charges_e": {"Ni": 0.55, "Pt": -0.21, "Zn": 0.81}, "charges_of_unlike_sites_e": {"Pt1": -0.28, "Pt2": -0.19, "Pt3": -0.18, "Pt4": -0.22}, "mean_basin_volumes_Å3": {"Ni": 9.9, "Pt": 16.0, "Zn": 9.6}}, "ground_state": {"method": "r²SCAN", "program": "our DFT code", "energy_above_hull_meV_per_atom": 13, "magnetic_order": "antiferromagnetic"}, "run_times": {"this_property": ["Our DFT code, r²SCAN single point with Bader charges (24 atoms, 243 k-points, spin-polarised): 45 s on 16 vCPUs (AMD EPYC)."]}}